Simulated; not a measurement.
{"formula": "Rb2PuCl5", "space_group": "Pnma", "property": "refractive index and optical absorption", "method": {"name": "r²SCAN+rVV10 by independent particles, moved to HSE06's gap, without excitons, local fields, phonons or spin–orbit coupling", "program": "dft", "known_error": "We have no test on magnets, and in our tests on 54 other crystals with direct gaps over 1.2 eV, it missed the refractive index measured below the gap by 3% on average."}, "notes": ["Spin–orbit coupling, which is left out, splits a partly filled f shell, and may change the gap and this spectrum markedly.", "The onsets share the error of HSE06's gap. We have no test on such magnets, and in our tests on four magnetic dioxides of actinides HSE06 missed the measured gap by 0.3 eV on average.", "The remaining notes are on the crystal's structure and ground state.", "A partly filled 5f shell has several states in r²SCAN, and a calculation can end in one that is up to 0.1 eV per atom above the lowest, with another gap and another ranking of the magnetic orders.", "r²SCAN puts the filled 5f levels of plutonium too high and the empty ones too low, so the real gap may be much wider than r²SCAN's, as it was by 1.5 to 2 eV in our tests of three dioxides.", "With spin–orbit coupling a gap in r²SCAN+rVV10 is usually too narrow, so it needn't be nearer the real one than the gap without.", "r²SCAN+rVV10 can choose the wrong magnetic order, or give one to a crystal that really has none."], "caution": "Some of these results are doubtful; see the notes after them.", "structure": {"cell": {"a": 12.87, "b": 8.952, "c": 8.043}, "sites": [["Rb", "8d", 0.1686, 0.0081, 0.065], ["Pu", "4c", 0.0035, 0.25, 0.5659], ["Cl", "4c", 0.0089, 0.25, 0.9129], ["Cl", "4c", 0.1835, 0.25, 0.3865], ["Cl", "4c", 0.2981, 0.25, 0.8479], ["Cl", "8d", 0.0707, 0.541, 0.6691]], "relaxed_in": "r²SCAN+rVV10", "starting_structure": "a measured one from the Crystallography Open Database"}, "values": {"refractive_index_at_long_wavelengths": 1.68, "electronic_permittivity": 2.81, "refractive_index_at_589_nm": 1.7, "refractive_index_at_589_nm_by_polarisation": {"along a": 1.69, "along b": 1.71, "along c": 1.69}, "birefringence_at_long_wavelengths": 0.012, "birefringence_at_589_nm": 0.017, "abbe_number": 48, "onset_of_direct_absorption_at_1_per_μm_eV": 3.55, "onset_above_band_gap_eV": 0.07, "onset_of_direct_absorption_at_10_per_μm_eV": 6.12, "direct_absorption_at_589_nm_per_μm": 0, "efficiency_of_an_ideal_solar_cell_0.5_μm_thick_by_direct_absorption_percent": 0.8}, "ground_state": {"method": "r²SCAN+rVV10", "program": "dft", "energy_above_hull_meV_per_atom": 0, "magnetic_order": "ferromagnetic", "kind_of_order_is_decided_in_this_method": false}, "notes_on_the_results": {"notes": ["Every transition is moved up by 2.51 eV, which makes the least direct gap 3.48 eV, as in HSE06. That is also its band gap.", "The transition across r²SCAN+rVV10's least direct gap, at Γ, is forbidden or nearly so: its Kane energy 2|p|²/m is under 0.01 eV. No transition at that point up to 3.0 eV higher has a mean Kane energy of 1 eV.", "Some polarisation reaches 1 per μm at 3.53 eV, but from 4.74 to 5.69 eV none does, and only at 5.78 eV do they all. By axis, it is first reached at 4.31 eV along a, 3.53 eV along b and 5.77 eV along c. In between, the strongest absorption falls back to 0.00 per μm, at 5.04 eV.", "Up to 10 eV, the mean ε₂, smoothed, has peaks of 1.1 at 6.3 eV and 2.2 at 9.2 eV.", "The shift exceeds the gap that it corrects, so the strength of the absorption near the edge is uncertain. Where that absorption is strong, the index is uncertain too, even at long wavelengths. In a magnet one shift for all transitions is crude, and those within an ion's own shell, which colour many such crystals, are missing. With Pu, spin–orbit coupling could lower the edge by anything from almost nothing to about 1.2 eV, depending on which states form it. If p, d or f levels of Pu form a band edge, spin–orbit coupling mixes them, which can brighten a weak or forbidden transition, though not one that parity forbids, and can shrink the spread between polarisations. r²SCAN+rVV10 misplaces the f levels of Pu, so the transitions from or to them are unreliable.", "A weaker band lies below the main absorption, and the onset at 1 per μm may be either's.", "The remaining notes are on the crystal's structure and ground state.", "The crystal's relaxation moved far from the starting structure.", "The ground state's moments on plutonium are the spins alone, without the orbital moments that spin–orbit coupling brings. The real moments on plutonium, and their order, may be quite different, or they may vanish.", "The magnetic order is undecided, since the lowest states are too close to rank with confidence.", "The ground state's band edges weren't searched for again with spin–orbit coupling, so its gap with that may be too wide."]}, "run_times": {"this_property": ["HSE06 single point with band energies, 2 runs (32 atoms, 8 k-points, bands at 4 k-points, spin-polarised): 13 to 17 min each on 32 vCPUs (AMD EPYC).", "PBEsol+U single point, 2 runs (32 atoms, 4 k-points, spin-polarised): 54 to 63 s each on 4 vCPUs (AMD EPYC).", "PBEsol+U search for the lowest filling of the orbitals (32 atoms, 4 k-points, spin-polarised, light settings): 5.9 min on 4 vCPUs (AMD EPYC).", "r²SCAN+rVV10 single point with independent-particle optics, 2 runs (32 atoms, 54 k-points, spin-polarised): 3.6 min (1 k-point for the optics, 98 empty bands) and 49 min (211 empty bands) on 16 vCPUs (AMD EPYC).", "Together these used 30 vCPU-hours."]}}